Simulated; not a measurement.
{"formula": "KBa2Os3O12", "space_group": "R-3m", "property": "orbital make-up of the electronic states", "method": {"name": "r²SCAN, with Löwdin's projections of the states", "program": "our DFT code", "known_error": "In our tests on 61 crystals, our DFT code and VASP agreed within 0.05 eV on a centre and 1 point on a share nine times in ten, but another choice of orbitals often changes a share by 10 to 60% of itself, and typically moves a centre by 0.1 eV, or by 0.3 for an early metal's d and 0.7 for a metal's p."}, "notes": ["Our DFT code projects the states on free atoms' orbitals, made orthogonal by Löwdin's method, and our own script averages over energy, so counts and shares are approximate.", "A shell's centre is the mean energy of the middle 80% of its filled states, over all its element's atoms, and its marks are the means around their 10% and 90% points. Its count includes its share of the bonds, so a formally empty shell has one too.", "What a shell has below the lowest energy that is counted, as in the 2s bands of N, O and F, is left out, so its count can be short.", "Energies are from the Fermi level, and states are counted down to −12 eV, or −17 for K 3p and Ba 5p. A shell may have gaps between its marks, so its centre is a mean and needn't be a level. Weight in a distant band can pull a mark far out, and the centre too.", "Densities of states are of both spins, and are converged to about 5%, except beside narrow peaks and in dips. Those at the Fermi level are averaged over about 0.1 eV, so beside a steep edge they take in its tail.", "The empty d shell of K isn't projected on, though those of Ca, Sr and Ba are. So the other atoms' figures take in part of that weight, and can read up to about a fifth higher than they would beside one of those three.", "The rest of the states lies in shells that aren't named, such as most elements' outer s, or in no orbital, as between the atoms. Most metals' empty p shells aren't projected on, so their neighbours' counts and shares take in part of that weight.", "The empty d shell of Ba is projected on for the shares, and not for the counts.", "The d shell of Ba is wide enough to take in part of the neighbours' states, so its weight at the Fermi level can be too high.", "These states are calculated without spin–orbit coupling, which would split Ba 5p and Os 5d.", "The remaining notes are on the crystal's structure and ground state.", "Without a U, r²SCAN can turn an insulating oxide or halide with moments into a metal.", "r²SCAN can give a metal moments that are too large, or that the real one lacks, and can choose the wrong order."], "caution": "The crystal's structure or ground state is in some doubt; see the notes after the results.", "structure": {"cell": {"a": 7.257, "c": 16.775}, "sites": [["K", "3a", 0, 0, 0], ["Ba", "6c", 0, 0, 0.3943], ["Os", "9d", 0.5, 0, 0.5], ["O", "18h", 0.1296, 0.8704, 0.7311], ["O", "18h", 0.1358, 0.8642, 0.1443]], "relaxed_in": "r²SCAN", "starting_structure": "a calculated one from the Alexandria database"}, "values": {"filled_shells": {"K 3p": {"electrons_per_atom": 6.0, "centre_eV": -13.13, "lower_mark_eV": -13.2, "upper_mark_eV": -13.1}, "Ba 5p": {"electrons_per_atom": 5.9, "centre_eV": -12.59, "lower_mark_eV": -13.0, "upper_mark_eV": -11.6}, "Os 5d": {"electrons_per_atom": 5.0, "centre_eV": -5.79, "lower_mark_eV": -8.0, "upper_mark_eV": -0.7}, "O 2p": {"electrons_per_atom": 4.8, "centre_eV": -4.29, "lower_mark_eV": -7.4, "upper_mark_eV": -2.3}}, "states_at_the_fermi_level_per_eV_per_atom": 0.1, "mean_states_per_eV_per_atom_in_ranges_from_the_fermi_level": {"−1.5 to 0 eV": 0.19, "−0.3 to 0 eV": 0.21, "0 to 0.3 eV": 0.18, "0 to 1.5 eV": 0.48}, "shares_at_the_fermi_level_percent": {"Os 5d": 56, "O 2p": 37, "Ba 5d": 4, "the rest": 3}, "states_at_the_fermi_level_per_eV_per_atom_of_its_element": {"Ba 5d": 0.034, "Os 5d": 0.34, "O 2p": 0.058}}, "ground_state": {"method": "r²SCAN", "program": "our DFT code", "energy_above_hull_meV_per_atom": 19, "magnetic_order": "ferromagnetic", "kind_of_order_is_decided_in_this_method": false}, "notes_on_the_results": {"notes": ["Within 1.5 eV of the Fermi level the density of states, per eV and atom and averaged over about 0.1 eV, is highest (1.31) at +0.65 eV. It stays above half of that from +0.43 to +0.93 eV. Within 1.5 eV of the Fermi level it is lowest (0.000) at the upper end of that range.", "The remaining notes are on the crystal's structure and ground state.", "The magnetic order is undecided, since a rougher run with opposed spins, which are slight within the atomic spheres, ended near or below parallel spins and wasn't followed up."]}, "run_times": {"this_property": ["Our DFT code, r²SCAN single point with density of states, 2 runs (18 atoms, 6×6×6 k-mesh, 11×11×11 k-mesh for the density of states, spin-polarised): 65 to 69 s each on 16 vCPUs (Intel Xeon).", "Of these, the runs added for the analysis of the shells (methods run: r²SCAN) used 17 vCPU-minutes.", "Of these, the runs added for the analysis of the Fermi level (methods run: r²SCAN) used 18 vCPU-minutes.", "A calculation may also rest on runs that weren't added for it."]}}